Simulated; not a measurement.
{"formula": "C24H32FeN2O10", "space_group": "P-1", "property": "band gap", "method": {"name": "HSE06, without phonons or spin–orbit coupling", "program": "dft", "known_error": "In our tests on 44 magnetic insulators of 3d metals, HSE06 missed the measured gap, mostly an edge of absorption, by 0.7 eV on average, and was usually too wide."}, "notes": ["The least direct gap is taken within one spin.", "HSE06 can hold up moments and open a false gap in a compound that is really a metal, as many with one d electron or a mixed valence are.", "Coordinates of k are in the reciprocal axes of the conventional cell.", "The remaining notes are on the crystal's structure and ground state.", "r²SCAN+rVV10 can choose the wrong magnetic order, or give one to a crystal that really has none."], "caution": "The crystal's structure or ground state is in some doubt; see the notes after the results.", "structure": {"cell": {"a": 7.209, "b": 8.744, "c": 10.788, "alpha": 78.34, "beta": 72.59, "gamma": 70.5}, "sites": [["N", "2i", 0.1012, 0.2212, 0.9372], ["H", "2i", -0.0172, 0.0511, 0.6371], ["H", "2i", 0.1218, 0.2634, 0.3938], ["H", "2i", 0.1467, 0.7179, 0.7133], ["H", "2i", 0.1788, 0.727, 0.1884], ["H", "2i", 0.193, 0.9938, 0.5415], ["H", "2i", 0.2079, 0.9339, 0.7613], ["H", "2i", 0.2862, 0.4839, 0.3404], ["H", "2i", 0.2729, 0.6853, 0.4616], ["H", "2i", 0.37, 0.8991, 0.8431], ["H", "2i", 0.3337, 0.9722, 0.3052], ["H", "2i", 0.3378, 0.2111, 0.6017], ["H", "2i", 0.357, 0.5697, 0.8663], ["H", "2i", 0.3571, 0.409, 0.5373], ["H", "2i", 0.4544, 0.32, 0.0247], ["H", "2i", 0.4954, 0.2426, 0.4434], ["H", "2i", 0.4322, 0.7088, 0.3027], ["Fe", "1a", 0, 0, 0], ["C", "2i", 0.0458, 0.3555, 0.8509], ["C", "2i", 0.0739, 0.3684, 0.3251], ["C", "2i", 0.0756, 0.6211, 0.7333], ["C", "2i", 0.1082, 0.63, 0.21], ["C", "2i", 0.1382, 0.4843, 0.8226], ["C", "2i", 0.1666, 0.4943, 0.2953], ["C", "2i", 0.2432, 0.215, 0.9956], ["C", "2i", 0.2889, 0.471, 0.8859], ["C", "2i", 0.2898, 0.0703, 0.0938], ["C", "2i", 0.3413, 0.336, 0.9725], ["C", "2i", 0.38, 0.7504, 0.3999], ["C", "2i", 0.4424, 0.2794, 0.5422], ["O", "2i", 0.1279, 0.0289, 0.6289], ["O", "2i", 0.1973, 0.9645, 0.1089], ["O", "2i", 0.2426, 0.8801, 0.8453], ["O", "2i", 0.2668, 0.9198, 0.3895], ["O", "2i", 0.4127, 0.0594, 0.1587]], "relaxed_in": "r²SCAN+rVV10", "starting_structure": "a measured one from the Crystallography Open Database"}, "values": {"band_gap_eV": 1.67, "gap_type": "indirect, but nearly direct", "valence_top_at": "zone-boundary point k = (0, 0, 0.5)", "conduction_bottom_at": "zone-boundary point k = (0, 0.5, 0)", "least_direct_gap_eV": 1.68, "least_direct_gap_at": "zone-boundary point k = (0, 0.5, 0)"}, "ground_state": {"method": "r²SCAN+rVV10", "program": "dft", "energy_above_hull_meV_per_atom": 132, "band_gap_eV": 0.54, "magnetic_order": "ferromagnetic", "kind_of_order_is_decided_in_this_method": false}, "notes_on_the_results": {"notes": ["Both edges belong to the minority spin.", "The remaining notes are on the crystal's structure and ground state.", "Its volume ends 8% smaller than in the measured structure from which it began. The calculation leaves out thermal and zero-point expansion.", "The magnetic order is undecided, since the lowest states are too close to rank with confidence. The spins lie 7.2 Å or more apart and hardly couple, so they would be paramagnetic at all but the lowest temperatures.", "The gap depends on the order: in r²SCAN+rVV10 and on the same k-points, another state, with opposed spins and no net moment, has a gap that is 0.07 eV wider."]}, "run_times": {"this_property": ["HSE06 single point with band energies (69 atoms, 12 k-points, bands at 7 k-points, spin-polarised): 2.9 min on 32 vCPUs (Intel Xeon)."]}}